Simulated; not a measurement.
{"formula": "VFe5Ni6", "space_group": "C2/m", "property": "orbital make-up of the electronic states", "method": {"name": "r²SCAN, with Löwdin's projections of the states", "program": "our DFT code", "known_error": "In our tests on 61 crystals, our DFT code and VASP agreed within 0.05 eV on a centre and 1 point on a share nine times in ten, but another choice of orbitals often changes a share by 10 to 60% of itself, and typically moves a centre by 0.1 eV, or by 0.3 for an early metal's d and 0.7 for a metal's p."}, "notes": ["Our DFT code projects the states on free atoms' orbitals, made orthogonal by Löwdin's method, and our own script averages over energy, so counts and shares are approximate.", "A shell's centre is the mean energy of the middle 80% of its filled states, over all its element's atoms, and its marks are the means around their 10% and 90% points. Its count includes its share of the bonds, so a formally empty shell has one too.", "Energies are from the Fermi level, and states are counted down to −12 eV, or −17 for V 3d. A shell may have gaps between its marks, so its centre is a mean and needn't be a level. Weight in a distant band can pull a mark far out, and the centre too.", "Densities of states are of both spins, and are converged to about 5%, except beside narrow peaks and in dips. Those at the Fermi level are averaged over about 0.1 eV, so beside a steep edge they take in its tail.", "The rest of the states lies in shells that aren't named, such as most elements' outer s, or in no orbital, as between the atoms. Most metals' empty p shells aren't projected on, so their neighbours' counts and shares take in part of that weight.", "The remaining notes are on the crystal's structure and ground state.", "r²SCAN puts the magnetic metals Cr, Fe and Co too low in energy beside many of their compounds, so one that has been made can seem unstable, most of all where that element is among its competing phases.", "r²SCAN can give a metal moments that are too large, or that the real one lacks, and can choose the wrong order."], "values": {"filled_shells": {"V 3d": {"electrons_per_atom": 3.9, "centre_eV": -2.55, "lower_mark_eV": -4.7, "upper_mark_eV": -0.5}, "Fe 3d": {"electrons_per_atom": 6.7, "centre_eV": -3.07, "lower_mark_eV": -5.0, "upper_mark_eV": -0.9}, "Ni 3d": {"electrons_per_atom": 8.8, "centre_eV": -2.39, "lower_mark_eV": -4.2, "upper_mark_eV": -1.1}}, "states_at_the_fermi_level_per_eV_per_atom": 0.54, "mean_states_per_eV_per_atom_in_ranges_from_the_fermi_level": {"−1.5 to 0 eV": 1.24, "−0.3 to 0 eV": 0.61, "0 to 0.3 eV": 0.52, "0 to 1.5 eV": 0.85}, "shares_at_the_fermi_level_percent": {"Fe 3d": 36, "Ni 3d": 32, "V 3d": 14, "the rest": 18}, "states_at_the_fermi_level_per_eV_per_atom_of_its_element": {"V 3d": 0.9, "Fe 3d": 0.47, "Ni 3d": 0.34}}, "structure": {"cell": {"a": 12.33, "b": 5.008, "c": 4.377, "beta": 90.48}, "sites": [["V", "2a", 0, 0, 0], ["Fe", "2b", 0, 0.5, 0], ["Fe", "4i", 0.1661, 0, 0.3331], ["Fe", "4i", 0.3338, 0, 0.6704], ["Ni", "4h", 0, 0.2518, 0.5], ["Ni", "8j", 0.1671, 0.2508, 0.831]], "relaxed_in": "r²SCAN", "starting_structure": "a calculated one from the Alexandria database"}, "ground_state": {"method": "r²SCAN", "program": "our DFT code", "energy_above_hull_meV_per_atom": 20, "magnetic_order": "ferrimagnetic"}, "notes_on_the_results": {"notes": ["Within 1.5 eV of the Fermi level the density of states, per eV and atom and averaged over about 0.1 eV, is highest (2.70) at −1.45 eV. Within 1.5 eV of the Fermi level it is lowest (0.47) at +0.35 eV."]}, "run_times": {"this_property": ["Our DFT code, r²SCAN single point with density of states (12 atoms, 8×8×8 k-mesh, 2,940-point k-mesh for the density of states, spin-polarised): 3.1 min on 16 vCPUs (AMD EPYC)."]}}